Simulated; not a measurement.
{"material": "amorphous SiO₂/largely crystalline HfO₂ with an oxide layer of Mg, at 10.9×10¹⁴ cations/cm²", "family": "thinner and thicker dipole layers between amorphous silica and largely crystalline hafnia", "design": {"dopant": "Mg", "codopant": null, "share": 50, "cations": 12}, "added_cations_1e14_per_cm2": {"Mg": 10.88}, "method": "Learned potentials made this structure. NEP89 quenched the two films, and PET-MAD relaxed them, and then, with every mass set to 25 u, melted the middle of the stack at 5000 K, held it at 3200 K for 4.5 ps, cooled it to 1400 K in 9 ps and then to 100 K, and relaxed it. r²SCAN at 500 eV (PAW, Γ point, dipole correction) then relaxed it for up to 12 steps, towards 0.12 eV/Å. Atoms tagged 0 stayed where the potentials put them, and those tagged 2 moved as one body. The undoped stacks' and crystalline oxides' values were calculated beforehand in the DFT code, with the same PAW files. A threshold shift is the vacuum step of a blank, which is the same stack with a layer of HfO₂, less this stack's. The blank's layer has as many cations as this one. What HSE06 adds to the blank is taken from a blank with eight. No cell was tested for whether bonds still join the silica to the hafnia.", "check_against_measurements": "At this dose the method failed its check. With La, Al and Y, mean shifts from the blank were 0.37 V off, where predicting no shift gives 0.29, though the three came out in the measured order. From the stack with no layer, which wasn't the check's zero, they were 0.20 V off. The measured values were interpolated or scaled from other doses, and the other elements and quantities are unchecked at this one. Measured with Mg alone, in other stacks: −0.2 V (Ritzenthaler et al., ICICDT 2015) and −0.5 V (Sato et al., VLSI Symposium 2008), both at unknown doses.", "limits": "There is no silicon channel, gate metal or fixed charge, and the layer was put at the interface by hand. The potentials have no explicit long-range electrostatics. PET-MAD's energies favour large dipoles more than r²SCAN's do, so it probably exaggerates differences between layers. The slab's free faces can set its gap. The melt's height is fixed by an assumed volume for each oxide, which the added thickness mostly repeats.", "note": "This is one small glass. Its step scatters from glass to glass by 0.6 to 1.2 V, depending on the layer, so only the mean of many is a prediction. A state's shares are as the DFT code divides it among the atoms, and another division would give other shares.", "zero_of_the_shifts": "The blank only adds HfO₂ to HfO₂, which should shift nothing, yet its vacuum step lies 0.41 ± 0.05 V from that of the stack with no layer, for an unknown cause. So the zero of these shifts is unsure by about that much, and those from the blank were mostly more negative than the measured ones.", "threshold_shift_of_all_cells_V": {"mean": -0.498, "standard_error": 0.091, "cells": 128, "mean_from_the_stack_with_no_layer": -0.088}, "r2SCAN": {"vacuum_step_hafnia_less_silica_eV": -0.502, "slab_gap_eV": 4.187, "highest_filled_state_shares": {"O": 0.96, "Si": 0.0, "Hf": 0.04, "Mg": 0.0}, "lowest_empty_state_shares": {"O": 0.61, "Si": 0.14, "Hf": 0.1, "Mg": 0.15}, "threshold_shift_V": -0.967, "largest_force_left_eV_per_angstrom": 0.101, "dopants": {"Mg": {"effective_coordination_number": 4.21, "oxygen_bond_angstrom": 2.028, "share_of_its_oxygens_on_Si": 0.73, "share_of_its_oxygens_on_Hf": 0.44}}, "Si_O_Si_bridges": 36, "oxygens_on_one_Si": 25, "O_O_bonds": 0}, "structure_from_the_learned_potentials": {"cell_angstrom": [10.5, 10.5, 29.0], "elements": "O O Si O O O O O O O Si O O O Si Si O O Si Si O O Si Si O O Si O Si Si O Si Si Si Si Si O Si Si O Si O Si O O O O O Si O O O O O O Si O O O O O O O Si O O Si O O O O O O Hf Hf Hf O O O Hf O O O O O Hf O O O Hf Hf Hf O O O Hf O O O O O Hf O O O O O O O Hf O O O O Hf O Hf O O Hf Hf O O O Hf O O O O O Hf O Hf Hf Hf Hf O Hf O O O Hf O Hf O O O O Mg Mg O O Mg Mg O O O O Mg O Mg O Mg Mg Mg Mg Mg Mg", "tags": "101000101101001011110110100000111000111111111010111100001000001000010111221122212111221111121222212112122121221211111212211122222221111211122221111111111111111111111111", "positions_angstrom": [[8.784, 8.654, 10.179], [10.096, 2.97, 6.165], [1.6, 9.244, 13.377], [10.276, 7.886, 8.288], [8.275, 9.634, 7.645], [0.673, 5.413, 7.406], [8.31, 4.423, 10.598], [6.567, 9.819, 5.5], [1.168, 6.607, 9.898], [6.868, 2.084, 12.237], [7.968, 6.648, 6.514], [2.439, 9.389, 19.009], [10.433, 0.871, 7.709], [6.603, 4.826, 8.506], [5.909, 6.407, 12.038], [10.237, 1.318, 6.155], [9.919, 1.093, 16.905], [0.464, 9.176, 14.521], [7.42, 1.528, 10.837], [3.248, 1.109, 12.462], [8.426, 7.992, 5.658], [2.813, 1.954, 11.139], [3.49, 0.122, 18.963], [3.906, 7.888, 8.064], [3.852, 2.076, 13.585], [9.047, 0.356, 5.53], [1.273, 0.52, 8.54], [5.052, 3.951, 6.684], [8.095, 9.594, 6.032], [8.754, 8.41, 8.596], [6.72, 2.579, 9.782], [2.698, 7.009, 14.746], [3.043, 2.814, 9.69], [2.573, 0.771, 6.0], [4.541, 2.48, 7.135], [5.128, 10.182, 6.165], [4.327, 10.48, 12.114], [7.533, 10.421, 14.593], [7.64, 9.096, 11.691], [8.837, 8.467, 12.568], [6.812, 4.204, 9.945], [4.352, 6.787, 11.898], [10.329, 4.13, 12.97], [3.004, 4.339, 9.998], [8.836, 3.843, 13.596], [2.347, 10.496, 7.436], [7.585, 9.544, 18.084], [4.578, 6.407, 7.915], [9.48, 3.394, 10.171], [0.867, 3.377, 13.958], [5.963, 4.953, 11.118], [9.053, 1.81, 10.501], [7.896, 7.128, 8.083], [5.435, 1.147, 6.847], [3.135, 2.264, 6.339], [9.962, 4.317, 7.127], [7.199, 10.435, 10.731], [4.354, 2.448, 8.742], [2.32, 7.533, 7.825], [6.473, 6.124, 6.157], [8.878, 5.3, 6.404], [1.109, 0.936, 5.32], [3.935, 8.261, 9.615], [0.96, 6.769, 8.3], [9.624, 3.639, 8.574], [4.681, 8.892, 7.05], [5.628, 5.337, 7.307], [1.702, 2.067, 9.036], [3.78, 10.468, 5.241], [6.945, 9.882, 13.112], [0.12, 3.432, 11.379], [0.959, 10.246, 9.91], [5.879, 5.723, 21.748], [7.134, 2.221, 23.33], [9.97, 7.354, 13.687], [6.358, 2.441, 19.679], [8.602, 5.725, 21.935], [5.88, 2.222, 21.748], [5.842, 0.472, 23.705], [0.713, 5.664, 19.684], [5.84, 7.478, 23.704], [5.518, 7.711, 16.845], [6.328, 3.75, 14.857], [7.184, 4.369, 19.638], [0.587, 3.974, 23.696], [9.718, 7.474, 22.223], [10.248, 8.755, 17.417], [4.341, 5.638, 18.223], [4.734, 3.872, 20.114], [0.667, 7.148, 16.899], [3.791, 7.731, 18.039], [7.136, 9.22, 23.33], [10.182, 5.695, 17.874], [3.354, 2.224, 21.944], [5.882, 9.219, 21.746], [9.716, 3.974, 22.222], [0.588, 0.473, 23.697], [2.749, 7.602, 16.295], [8.604, 9.223, 21.936], [4.656, 9.743, 18.12], [8.918, 0.744, 14.428], [4.466, 7.476, 22.234], [0.978, 8.303, 12.243], [8.283, 7.472, 23.753], [3.028, 3.974, 23.756], [4.621, 7.611, 20.034], [5.84, 3.976, 23.705], [9.894, 4.053, 19.97], [8.281, 3.974, 23.748], [1.879, 9.222, 23.33], [8.984, 3.785, 16.294], [0.586, 7.474, 23.697], [10.17, 7.382, 20.162], [6.27, 0.828, 15.09], [5.791, 5.829, 19.611], [10.243, 0.478, 19.899], [6.168, 9.365, 19.6], [0.63, 5.718, 21.74], [1.884, 6.888, 18.528], [1.88, 5.721, 23.328], [7.135, 5.724, 23.329], [1.059, 6.671, 14.902], [2.738, 1.541, 18.725], [2.93, 8.431, 13.875], [9.717, 0.474, 22.224], [3.352, 9.226, 21.944], [3.028, 0.474, 23.759], [3.352, 5.725, 21.942], [0.627, 2.222, 21.742], [8.283, 0.472, 23.751], [4.468, 0.474, 22.235], [7.003, 7.423, 19.167], [7.788, 4.979, 15.278], [8.857, 0.572, 18.481], [7.4, 7.782, 17.035], [4.468, 3.976, 22.233], [7.952, 9.184, 15.554], [3.615, 3.586, 18.234], [1.906, 4.015, 19.215], [0.629, 9.219, 21.742], [8.6, 2.223, 21.936], [1.881, 2.223, 23.328], [3.026, 7.474, 23.757], [8.683, 4.317, 18.254], [8.919, 6.786, 15.341], [3.52, 3.307, 16.29], [1.806, 0.317, 12.819], [6.782, 5.918, 13.297], [3.026, 6.176, 10.524], [5.369, 2.419, 15.957], [5.35, 2.415, 17.988], [6.494, 7.894, 11.424], [0.617, 9.062, 19.697], [9.841, 9.981, 15.843], [10.372, 5.705, 12.678], [7.382, 5.621, 17.192], [4.58, 0.423, 20.172], [7.201, 0.568, 19.981], [1.076, 2.242, 19.784], [3.375, 5.666, 14.326], [0.774, 1.357, 11.147], [8.081, 2.391, 18.461], [4.576, 8.715, 11.33], [6.882, 3.878, 12.935], [2.861, 3.772, 14.519], [5.643, 0.946, 13.251], [0.322, 8.372, 10.463], [9.714, 2.324, 15.254]]}, "structure_after_r2SCAN": {"cell_angstrom": [10.5, 10.5, 29.0], "elements": "O O Si O O O O O O O Si O O O Si Si O O Si Si O O Si Si O O Si O Si Si O Si Si Si Si Si O Si Si O Si O Si O O O O O Si O O O O O O Si O O O O O O O Si O O Si O O O O O O Hf Hf Hf O O O Hf O O O O O Hf O O O Hf Hf Hf O O O Hf O O O O O Hf O O O O O O O Hf O O O O Hf O Hf O O Hf Hf O O O Hf O O O O O Hf O Hf Hf Hf Hf O Hf O O O Hf O Hf O O O O Mg Mg O O Mg Mg O O O O Mg O Mg O Mg Mg Mg Mg Mg Mg", "tags": "101000101101001011110110100000111000111111111010111100001000001000010111221122212111221111121222212112122121221211111212211122222221111211122221111111111111111111111111", "positions_angstrom": [[8.829, 8.641, 10.156], [10.096, 2.97, 6.165], [2.058, 9.199, 13.218], [10.276, 7.886, 8.288], [8.275, 9.634, 7.645], [0.673, 5.413, 7.406], [8.397, 4.401, 10.612], [6.567, 9.819, 5.5], [1.15, 6.585, 9.889], [7.121, 2.088, 12.244], [7.968, 6.648, 6.514], [3.309, 9.484, 18.892], [10.433, 0.871, 7.709], [6.603, 4.826, 8.506], [6.071, 6.369, 12.02], [10.237, 1.318, 6.155], [10.635, 1.176, 16.723], [0.891, 9.169, 14.326], [7.583, 1.509, 10.818], [3.586, 1.12, 12.375], [8.426, 7.992, 5.658], [3.025, 1.996, 11.129], [4.364, 0.219, 18.84], [3.906, 7.888, 8.064], [4.212, 2.028, 13.535], [9.047, 0.356, 5.53], [1.273, 0.52, 8.54], [5.052, 3.951, 6.684], [8.095, 9.594, 6.032], [8.754, 8.41, 8.596], [6.832, 2.544, 9.769], [3.224, 7.016, 14.642], [3.078, 2.86, 9.692], [2.573, 0.771, 6.0], [4.541, 2.48, 7.135], [5.128, 10.182, 6.165], [4.67, 10.501, 11.996], [8.078, 10.466, 14.49], [7.927, 9.038, 11.646], [9.277, 8.411, 12.394], [6.893, 4.174, 9.93], [4.532, 6.799, 11.817], [10.707, 4.176, 12.903], [3.012, 4.389, 9.98], [9.214, 3.983, 13.547], [2.347, 10.496, 7.436], [8.368, 9.668, 17.897], [4.578, 6.407, 7.915], [9.594, 3.401, 10.175], [1.249, 3.351, 13.841], [6.062, 4.911, 11.108], [9.207, 1.816, 10.491], [7.896, 7.128, 8.083], [5.435, 1.147, 6.847], [3.135, 2.264, 6.339], [9.962, 4.317, 7.127], [7.366, 10.419, 10.734], [4.354, 2.448, 8.742], [2.32, 7.533, 7.825], [6.473, 6.124, 6.157], [8.878, 5.3, 6.404], [1.109, 0.936, 5.32], [3.966, 8.287, 9.602], [0.96, 6.769, 8.3], [9.624, 3.639, 8.574], [4.681, 8.892, 7.05], [5.628, 5.337, 7.307], [1.72, 2.051, 9.105], [3.78, 10.468, 5.241], [7.408, 9.846, 13.087], [0.293, 3.468, 11.319], [0.979, 10.233, 9.909], [6.819, 5.84, 21.624], [8.074, 2.338, 23.205], [10.392, 7.386, 13.664], [7.229, 2.508, 19.571], [9.542, 5.842, 21.81], [6.82, 2.338, 21.623], [6.782, 0.589, 23.58], [1.578, 5.756, 19.585], [6.78, 7.594, 23.58], [6.343, 7.759, 16.766], [6.835, 3.711, 14.871], [8.084, 4.415, 19.637], [1.527, 4.09, 23.572], [10.659, 7.59, 22.098], [10.926, 8.861, 17.268], [5.169, 5.725, 18.102], [5.631, 3.987, 19.985], [1.472, 7.294, 16.904], [4.624, 7.816, 17.911], [8.076, 9.336, 23.205], [10.989, 5.793, 17.763], [4.295, 2.341, 21.819], [6.823, 9.335, 21.622], [10.657, 4.09, 22.097], [1.528, 0.589, 23.572], [3.508, 7.6, 16.165], [9.544, 9.339, 21.811], [5.5, 9.847, 17.966], [9.413, 0.858, 14.269], [5.406, 7.593, 22.11], [1.494, 8.223, 12.092], [9.224, 7.588, 23.628], [3.969, 4.09, 23.632], [5.538, 7.704, 19.859], [6.781, 4.092, 23.58], [10.782, 4.156, 19.867], [9.222, 4.09, 23.624], [2.819, 9.339, 23.205], [9.607, 3.864, 16.218], [1.527, 7.59, 23.572], [11.068, 7.502, 20.026], [6.775, 0.781, 15.028], [6.729, 5.912, 19.398], [11.143, 0.578, 19.759], [7.03, 9.448, 19.459], [1.57, 5.834, 21.616], [2.736, 7.005, 18.459], [2.82, 5.838, 23.204], [8.076, 5.84, 23.205], [1.574, 6.786, 14.91], [3.598, 1.63, 18.631], [3.4, 8.452, 13.775], [10.658, 0.591, 22.099], [4.292, 9.342, 21.819], [3.968, 0.59, 23.634], [4.293, 5.842, 21.818], [1.567, 2.338, 21.617], [9.224, 0.588, 23.627], [5.408, 0.591, 22.111], [7.942, 7.552, 19.083], [8.244, 4.948, 15.326], [9.704, 0.618, 18.378], [8.222, 7.843, 16.936], [5.409, 4.092, 22.108], [8.63, 9.24, 15.397], [4.461, 3.715, 18.146], [2.777, 4.121, 19.142], [1.569, 9.335, 21.617], [9.54, 2.339, 21.811], [2.821, 2.339, 23.204], [3.967, 7.59, 23.633], [9.516, 4.386, 18.204], [9.245, 6.779, 15.195], [4.167, 3.318, 16.238], [2.178, 0.287, 12.73], [6.971, 5.886, 13.249], [3.01, 6.239, 10.596], [5.962, 2.349, 15.926], [6.185, 2.517, 17.886], [6.714, 7.876, 11.465], [1.523, 9.195, 19.64], [10.444, 10.081, 15.685], [10.904, 5.746, 12.672], [8.034, 5.636, 17.309], [5.473, 0.526, 20.032], [8.091, 0.629, 19.867], [1.958, 2.33, 19.664], [3.803, 5.624, 14.228], [0.972, 1.351, 11.157], [8.975, 2.457, 18.412], [4.826, 8.7, 11.234], [7.246, 3.904, 12.919], [3.372, 3.714, 14.488], [5.988, 0.838, 13.242], [0.36, 8.352, 10.544], [10.295, 2.399, 15.135]]}, "run_times": ["melt and quench of 2 cells with the learned potential PET-MAD, 64 runs (168 atoms): 2,048 to 5,435 s each on 4 vCPUs (AMD EPYC, Intel Xeon).", "r²SCAN relaxation, 128 runs (168 atoms): 111 to 1,016 s each on 16 vCPUs (AMD EPYC, Intel Xeon).", "HSE06 single point, 4 runs (168 atoms): 385 to 671 s each on 16 vCPUs (AMD EPYC, Intel Xeon)."]}